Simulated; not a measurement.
{"formula": "Mg2ZnSeS2", "space_group": "Cmc2_1", "property": "point defect", "of": {"defect": "N on S's site"}, "method": {"name": "r²SCAN supercell at one k-point, searched from several starting structures in PBEsol, corrected for its size, and set against HSE06's band edges", "program": "VASP 6.6.1, with our DFT code for the band edges and the permittivity, and pydefect 0.10.1 for the correction", "known_error": "Twenty-four acceptors' levels were 0.26 eV from measured ones on average, and mostly too deep, and localised holes were up to 0.8 eV too deep; formation energies were 0.5 eV off for Schottky and Frenkel pairs, nearly all in halides, and a like calculation of neutral oxygen vacancies was 0.8 eV off."}, "notes": ["Charges from +3 to −1 were calculated, in a supercell of 48 atoms whose images lie 9.6 Å apart. There, at one mean-value k-point, away from Γ, VASP relaxed 24 defect structures with PBEsol, and then, with r²SCAN, the best at each charge that the defect held. A relaxation stops, often at its first step in the second functional, once it is predicted to gain under 4 meV more in the first or 8 meV in the second, and that gain is counted. One that runs out of steps may have up to 50 meV left. The size correction (after Kumagai and Oba) uses a static permittivity of 7.0 to 7.6 by axis.", "The remaining notes are on the crystal's structure and ground state.", "The gap in r²SCAN is typically 20 to 30% too narrow, by our tests."], "caution": "Some of these results are doubtful; see the notes after them.", "values": {"host_band_gap_eV": 3.81, "stable_charges": null, "transition_levels": [{"charges": "+3/+1", "above_valence_band_eV": null, "below_conduction_band_eV": null}, {"charges": "+1/0", "above_valence_band_eV": null, "below_conduction_band_eV": null}, {"charges": "0/-1", "above_valence_band_eV": 1.06, "below_conduction_band_eV": 2.75, "kind": "hole localised at the defect"}], "formation_energy_with_fermi_level_at_valence_band_top_eV": {"+3": null, "+2": null, "+1": null, "0": 2.42, "-1": 3.48}, "formation_energy_with_fermi_level_in_mid_gap_eV": 1.57, "growth_for_these_energies": {"favours_the_defect": "most", "chemical_potentials_from_elements_at_0_K_eV": {"N": -1.03, "S": -2.11}, "in_equilibrium_with": ["the phases into which the crystal would decompose, in its place", "N₂ gas at 1000 K and 1 bar", "elemental Zn", "solid MgS from the Materials Project", "solid ZnSe from the Materials Project", "solid MgSe from the Materials Project"]}, "unpaired_electrons": {"+3": null, "0": 1, "-1": 0}, "capture_of_a_carrier": {"charge_before": 0, "captures": "electron", "zero_phonon_line_eV": 2.75, "relaxation_energy_eV": 0.55, "mean_phonon_energy_meV": 40, "huang_rhys_factor": 13.8, "classical_barrier_to_nonradiative_capture_eV": 2.18, "emission_peak_if_radiative_eV": 2.2, "emission_width_at_300_K_eV": 0.44}}, "structure": {"cell": {"a": 11.991, "b": 6.971, "c": 6.532}, "sites": [["Mg", "8b", 0.1706, 0.1625, 0], ["Zn", "4a", 0, 0.3251, 0.4845], ["Se", "4a", 0, 0.3421, 0.8607], ["S", "8b", 0.163, 0.1692, 0.3759]], "relaxed_in": "r²SCAN", "starting_structure": "a calculated one from the Alexandria database"}, "ground_state": {"method": "r²SCAN", "program": "our DFT code", "energy_above_hull_meV_per_atom": 36, "magnetic_order": "none"}, "notes_on_the_results": {"notes": ["Aligned by the mean electrostatic potential, HSE06's valence-band top lies 0.40 eV below r²SCAN's, and its conduction-band bottom 0.04 eV above r²SCAN's, whose gap is 3.37 eV with the supercell's settings. Unless it is said below, a deep level stays put while those edges move, so its depth changes by that edge's shift.", "The level (+1/0) isn't given: a further electron may well be held like the one before it, but this method can't show how deeply. At the level (0/−1) the hole is localised on a single N (one with 3 Mg and 1 Zn neighbours). Its energy is taken from the orbital that it empties, in the distorted cell with that orbital filled, since r²SCAN would spread it out, and moves with the valence-band top from r²SCAN to HSE06.", "At a charge of −1, it has 1 Zn at 1.95 Å and 3 Mg at 2.02 Å, where S had 1 Zn at 2.35 Å and 3 Mg at 2.45 Å. At a charge of +3, it has 1 S at 1.71 Å, 1 Zn at 1.98 Å and 2 Mg at 2.14 Å, where S had 1 Zn at 2.35 Å and 3 Mg at 2.45 Å (of which 1 Mg is now 3.84 Å away), and lies 0.9 Å off the site, and one S atom has moved 2.2 Å towards the defect's site, and one S and one Se have formed a bond of 2.31 Å. At a charge of 0 the defect has the localised hole. 63% of its orbital is on one N, with 7% on one Zn nearby. The N's bond to Zn, of 1.95 Å, lengthens by 0.05 Å, and its 3 bonds to Mg, of 2.02 Å, lengthen by 0.12 Å.", "These energies put the crystal 36 meV per atom above its competing phases of other formulas, so it is taken as level with them, which narrows the chemical potentials' range or fixes them.", "At a charge of 0 the defect can capture an electron from the conduction-band bottom, which frees 2.75 eV. The atoms then move, by 2.3 amu^½ Å in mass-weighted distance, and give 0.55 eV to phonons, so the emission peaks at 2.20 eV. Of that relaxation, 0.16 eV is the correction for the cell's size, mostly for the ions' polarisation beyond it. The motion and its forces are only those within the cell. By the forces that set off that motion, the phonons' mean energy is 40 meV, and so the Huang–Rhys factor is 14. That makes the band 0.35 eV wide at half its height in the cold, and 0.44 eV at 300 K. The two states' parabolas cross 2.2 eV up, which is the classical barrier to capture without light. Any error in HSE06's gap passes into these energies. Stiff modes rule the phonons' mean energy, so the Huang–Rhys factor is a lower bound. In our tests in GaN, this method's emission peaks were 0.15 to 0.9 eV too low.", "Where this defect's charge is +3 or +2, an atom has left its site, or a carrier lies some way off, so the defect has no clear centre. The size correction's point charge is then put at whichever of several places, among the defect's parts, makes the correction largest. One point charge describes so extended a defect only roughly, so those energies and their levels are less sure.", "A state at a charge of +1 isn't counted, since this method can't put a further, loosely held hole on the same footing as the trapped first one.", "There is only a bound on the energy at a charge of +1, so the levels on either side aren't settled. By this method a hole also traps itself in the perfect crystal, by 0.20 eV, so no more than the rest of its depth binds it to the defect.", "N₂ is taken as no richer than at 1000 K and 1 bar, and all else is at 0 K. With the Fermi level less than 0.33 eV below the conduction-band bottom its energy is below zero, so it would form until it had pushed the Fermi level back.", "The size correction reaches 1.6 eV, so the energy at a charge of +3 is less sure. No charge more positive than +3 was calculated, though it may reach one, so a level may be missing, and the formation energy too high. Only the nearest neighbours are listed, so longer bonds may be left out. HSE06 often makes so wide a gap too narrow, by a few tenths of an eV or, in the widest, by over 2 eV, so levels may lie further from one edge or both than is given, and one just inside the true gap may be missed. The edges' error also passes into the formation energies of charged states, and of those with a shallow or localised carrier.", "At one or more charges, the potentials at the distant atoms, on which the correction for the supercell's size is aligned, disagree among themselves. So that correction is unusually uncertain there, and the values that it's likeliest to spoil aren't given.", "With two or more holes, this defect may have a lower structure than the search found, since the atoms around it can then bond or move in more ways than were tried. So the values that this is likeliest to change aren't given, and the others are for the structures that were found."]}, "run_times": {"this_property": ["Our DFT code, r²SCAN single point (12 atoms, 36 k-points): 14 s on 4 vCPUs (Intel Xeon Platinum 8259CL).", "Our DFT code, HSE06 single point (12 atoms, 3×3×3 k-mesh): 29 s on 16 vCPUs (AMD EPYC).", "Our DFT code, r²SCAN single point with band energies (12 atoms, 105 k-points, bands at 4 k-points): 11 s on 4 vCPUs (Intel Xeon 6975P-C).", "Our DFT code, r²SCAN DFPT Γ-point phonons, permittivity and Born charges with their ground state (12 atoms, 36 k-points, further k-points of its own for the field's response): 39 s on 16 vCPUs (AMD EPYC).", "pydefect, finite-size charge corrections, 35 runs: 1 to 4 s each on 4 vCPUs, summing to 84 s.", "Its runs, timed or not, include those on the perfect crystal, and any on an element, but not those behind its hull of competing phases."]}}